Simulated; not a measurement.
{"formula": "LaCu5Ag", "space_group": "Pnma", "property": "electric field gradients and quadrupole couplings", "method": {"name": "r²SCAN", "program": "dft", "known_error": "In our tests on 74 crystals, 83 quadrupole couplings of various elements lay typically 10% from the measured ones, and within 25% four times in five, though small ones can be far off."}, "notes": ["The gradients are for atoms at rest. Vzz is the tensor's principal value of largest size. A coupling is the size of eQVzz/h, for the isotope's tabulated quadrupole moment Q (Stone, IAEA, INDC(NDS)-0833, 2021). A site's number counts its element's sites in the structure's order."], "caution": "Some of these results are doubtful; see the notes after them.", "structure": {"cell": {"a": 8.328, "b": 5.051, "c": 10.42}, "sites": [["La", "4c", 0.2409, 0.25, 0.064], ["Cu", "4c", 0.0844, 0.25, 0.5149], ["Cu", "4c", 0.1843, 0.25, 0.7445], ["Cu", "4c", 0.4474, 0.25, 0.6111], ["Cu", "8d", 0.0666, -0.0004, 0.3133], ["Ag", "4c", 0.3585, 0.25, 0.3633]], "relaxed_in": "r²SCAN", "starting_structure": "a calculated one from the Alexandria database"}, "values": {"sites": {"La": {"Vzz_1e21_V_per_m2": 2.56, "asymmetry": 0.28, "isotope": "139La", "quadrupole_coupling_size_MHz": 12.8, "highest_NQR_line_MHz": 2.72}, "Cu1": {"Vzz_1e21_V_per_m2": -4.77, "asymmetry": 0.3, "Vzz_axis": "at 35° to its shortest bond (to Cu)", "isotope": "63Cu", "quadrupole_coupling_size_MHz": 25.4, "highest_NQR_line_MHz": 12.9}, "Cu2": {"Vzz_1e21_V_per_m2": -3.23, "asymmetry": 0.13, "Vzz_axis": "at 47° to its shortest bond (to Cu)", "isotope": "63Cu", "quadrupole_coupling_size_MHz": 17.2, "highest_NQR_line_MHz": 8.61}, "Cu3": {"Vzz_1e21_V_per_m2": -3.05, "asymmetry": 0.6, "Vzz_axis": "towards a neighbouring Ag", "isotope": "63Cu", "quadrupole_coupling_size_MHz": 16.2, "highest_NQR_line_MHz": 8.57}, "Cu4": {"Vzz_1e21_V_per_m2": -2.2, "asymmetry": 0.34, "Vzz_axis": "at 37° to its shortest bond (to Cu)", "isotope": "63Cu", "quadrupole_coupling_size_MHz": 11.7, "highest_NQR_line_MHz": 5.97}, "Ag": {"Vzz_1e21_V_per_m2": -1.9, "asymmetry": 0.85}}}, "ground_state": {"method": "r²SCAN", "program": "dft", "energy_above_hull_meV_per_atom": 0, "magnetic_order": "none"}, "notes_on_the_results": {"notes": ["By Löwdin's projections, Cu1's d orbitals hold 9.75 electrons, and dxy + dx²−y² − (dxz + dyz)/2 − dz² is −0.01, with z along the axis of Vzz; Cu2's d orbitals hold 9.78 electrons, and dxy + dx²−y² − (dxz + dyz)/2 − dz² is 0.00, with z along the axis of Vzz; Cu3's d orbitals hold 9.76 electrons, and dxy + dx²−y² − (dxz + dyz)/2 − dz² is 0.00, with z along the axis of Vzz. These counts move charge from anions to cations, so they compare only between sites with like neighbours, and to about 0.03 electron. A positive imbalance makes Vzz more positive, but uneven p orbitals, which aren't counted, often outweigh it.", "At La and Ag, a coarser mesh of k-points may change the gradient by up to a quarter, or by 0.04 × 10²¹ V/m² where it is small.", "Where the asymmetry is near 1, Vzz's sign and axis say little."]}, "run_times": {"this_property": ["r²SCAN single point with electric field gradients, 2 runs (28 atoms): 62 s (120 k-points) and 97 s (240 k-points) on 16 vCPUs (Intel Xeon).", "r²SCAN single point (28 atoms, 200 k-points): 94 s on 16 vCPUs (Intel Xeon).", "Together these used 67 vCPU-minutes."]}}